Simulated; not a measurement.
{"formula": "InP", "space_group": "F-43m", "property": "a dopant's or impurity's charge states, levels and formation energy", "of": {"defect": "As on In's site"}, "series": ["Guests on In's site in InP (F-43m)", "As on In's site in different crystals"], "results": {"r²SCAN+rVV10": {"method": {"name": "r²SCAN+rVV10 supercell at one k-point, searched from several starting structures in PBEsol, corrected for its size, and set against HSE06's band edges, with the energies of the states that are stable or nearly so from a larger supercell of 128 atoms at four k-points", "program": "VASP 6.6.1 for the supercells and the alignment of the band edges, and our DFT code for the host's permittivities, gap in HSE06 and competing phases, with our own scripts for the search, the relaxations and the size correction", "known_error": "As it's run here, against 16 measured levels of s and p elements on a site (12 in Si or Ge), this method was 0.09 eV off on average, or 7% of the gap (34% at worst), where guessing mid-gap is 31% off. That passed our mark. It gave no value for 2 more. The tests of the method as it's run here weren't blind: the calculation, and our rules for which values count, were refined after results on those cases had been seen, though nothing was fitted to them. Formation energies were checked only for 8 interstitial 3d metals in Si, and were 0.43 eV (16%) from measured ones on average, and mostly too low.", "formation_energies": "They are VASP's, all shifted by under 0.01 eV, which is our DFT code's difference from it on single points at a charge of +1, each with its own elements. That is because VASP's PAW files here are lighter."}, "values": {"host_band_gap_in_HSE06_eV": 1.42, "stable_charges": [2, 1, 0], "transition_levels": [{"charges": "+2/+1", "above_valence_band_eV": 0.47, "below_conduction_band_eV": 0.95}, {"charges": "+1/0", "above_valence_band_eV": 0.85, "below_conduction_band_eV": 0.57}], "formation_energy_with_fermi_level_at_valence_band_top_eV": {"+2": 0.36, "+1": 0.83, "0": 1.68, "-1": 3.53}, "formation_energy_with_fermi_level_in_mid_gap_eV": 1.54, "growth_for_these_energies": {"favours_the_defect": "most", "chemical_potentials_from_elements_at_0_K_eV": {"As": -0.02, "In": -0.71}, "in_equilibrium_with": ["elemental P", "solid InAs from the Materials Project"]}, "unpaired_electrons": {"+2": 0, "+1": 1, "0": 0}, "capture_of_a_carrier": {"check_of_the_relaxation_energy": {"method": "r²SCAN+rVV10 in VASP, on its own structures, corrected for each cell's size", "in_the_first_supercell_at_one_k_point_eV": 0.2, "in_128_atoms_with_four_k_points_eV": 0.18}, "charge_before": 0, "captures": "hole", "zero_phonon_line_eV": 0.85, "relaxation_energy_eV": 0.2, "mean_phonon_energy_meV": 28, "huang_rhys_factor": 6.9, "classical_barrier_to_nonradiative_capture_eV": 0.54, "emission_peak_if_radiative_eV": 0.65, "emission_width_at_300_K_eV": 0.25}}, "bader_charges": {"method": "Bader's partition of r²SCAN+rVV10's density in our DFT code, on VASP's structures and spins, in units of e. They are usually much smaller than formal charges.", "by_the_cell's_charge": {"+2": {"guest": 0.32, "atom_that_it_replaces": 0.97, "nearest_neighbours": [{"element": "P", "count": 4, "mean_charge": -0.66, "in_the_perfect_crystal": -0.97}]}, "+1": {"guest": 0.36, "atom_that_it_replaces": 0.97, "nearest_neighbours": [{"element": "P", "count": 4, "mean_charge": -0.74, "in_the_perfect_crystal": -0.97}]}, "0": {"guest": 0.39, "atom_that_it_replaces": 0.97, "nearest_neighbours": [{"element": "P", "count": 4, "mean_charge": -0.82, "in_the_perfect_crystal": -0.97}]}}}, "second_code": {"method": "Our DFT code repeated the stable states in r²SCAN+rVV10 as single points on VASP's structures and spins, with its own PAW files and its own energies of the elements. It then searched each for a lower electronic state, with the spin free and the atoms held. The structures, the band edges, any change in a larger supercell and any hydrogen-like estimate are taken from the first calculation, so those aren't checked.", "levels_above_valence_band": {"(+2/+1)": {"VASP_eV": 0.47, "dft_eV": 0.49, "difference_as_percent_of_the_gap": 1.8}, "(+1/0)": {"VASP_eV": 0.85, "dft_eV": 0.85, "difference_as_percent_of_the_gap": 0.4}}, "formation_energy_from_the_elements_in_mid_gap": {"VASP_eV": 2.22, "dft_eV": 2.23, "difference_as_percent": 0.1}, "search_by_charge": {"+2": "It found no state more than 0.05 eV lower.", "+1": "It found no state more than 0.05 eV lower.", "0": "It found no state more than 0.05 eV lower."}}, "g0w0": {"method": "Our DFT code ran G₀W₀ from r²SCAN, without spin–orbit coupling, on the host's own cell, with a k-mesh of 4×4×4, and on the defect's closed shells, with the supercell's 54 sites and one k-point. A closed shell's quasiparticle gives the level with the atoms held, and our own code corrects that for the cell's size, taking its charge as a point. VASP's energy of the relaxation that follows is added where an electron leaves, and subtracted where one arrives. A level that takes several electrons at once is the mean of its steps. These levels weren't converged in the cell's size or checked against measurements, and a d or f level can depend strongly on the functional from which G₀W₀ starts.", "host's_gap_eV": 1.41, "levels": {"(+2/+1)": {"r²SCAN+rVV10's_level_as_percent_of_HSE06's_gap": 33, "G₀W₀'s_level_above_its_valence_band_eV": 0.59, "as_percent_of_its_gap": 42, "steps": [{"from_charge": 2, "to_charge": 1, "G₀W₀'s_level_with_the_atoms_held_eV": 0.72, "r²SCAN+rVV10's_relaxation_energy_eV": 0.27, "change_in_a_larger_supercell_eV": 0.14}]}, "(+1/0)": {"r²SCAN+rVV10's_level_as_percent_of_HSE06's_gap": 60, "G₀W₀'s_level_above_its_valence_band_eV": 0.91, "as_percent_of_its_gap": 65, "steps": [{"from_charge": 0, "to_charge": 1, "G₀W₀'s_level_with_the_atoms_held_eV": 0.61, "r²SCAN+rVV10's_relaxation_energy_eV": 0.2, "change_in_a_larger_supercell_eV": 0.1}]}}}}, "HSE06": {"method": {"name": "HSE06 supercell at one k-point, with the atoms relaxed from where r²SCAN+rVV10 left them after a search in PBEsol, and corrected for its size, with r²SCAN+rVV10's changes of energy in a larger supercell of 128 atoms at four k-points", "program": "Our DFT code, after the semilocal runs in VASP 6.6.1, with our own scripts for the search, the relaxations and the size correction", "known_error": "As it's run here, against 18 measured levels of s and p elements on a site (13 in Si or Ge), this method was 0.08 eV off on average, or 9% of the gap (36% at worst), and mostly too high, where guessing mid-gap is 32% off. That passed our mark. The tests of the method as it's run here weren't blind: the calculation, and our rules for which values count, were refined after results on those cases had been seen, though nothing was fitted to them."}, "values": {"host_band_gap_eV": 1.42, "stable_charges": [2, 1, 0], "transition_levels": [{"charges": "+2/+1", "above_valence_band_eV": 0.6, "below_conduction_band_eV": 0.81}, {"charges": "+1/0", "above_valence_band_eV": 0.9, "below_conduction_band_eV": 0.51}], "capture_of_a_carrier": {"check_of_the_relaxation_energy": {"method": "r²SCAN+rVV10 in VASP, on its own structures, corrected for each cell's size", "in_the_first_supercell_at_one_k_point_eV": 0.27, "in_128_atoms_with_four_k_points_eV": 0.24}, "charge_before": 2, "captures": "electron", "zero_phonon_line_eV": 0.81, "relaxation_energy_eV": 0.27, "mean_phonon_energy_meV": 32, "huang_rhys_factor": 8.6, "classical_barrier_to_nonradiative_capture_eV": 0.26, "emission_peak_if_radiative_eV": 0.54, "emission_width_at_300_K_eV": 0.3}}}, "DD-RSH-CAM": {"method": {"name": "DD-RSH-CAM supercell at one k-point, with the atoms relaxed from where r²SCAN+rVV10 left them after a search in PBEsol, and corrected for its size, with r²SCAN+rVV10's changes of energy in a larger supercell of 128 atoms at four k-points", "program": "Our DFT code, after the semilocal runs in VASP 6.6.1, with our own scripts for the search, the relaxations and the size correction", "known_error": "As it's run here, against 16 measured levels of s and p elements on a site (13 in Si or Ge), this method was 0.10 eV off on average, or 10% of the gap (42% at worst), and mostly too high, where guessing mid-gap is 31% off. That passed our mark. It gave no value for 2 more. The tests of the method as it's run here weren't blind: the calculation, and our rules for which values count, were refined after results on those cases had been seen, though nothing was fitted to them."}, "values": {"host_band_gap_eV": 1.45, "stable_charges": [2, 1, 0], "transition_levels": [{"charges": "+2/+1", "above_valence_band_eV": 0.67, "below_conduction_band_eV": 0.78}, {"charges": "+1/0", "above_valence_band_eV": 0.97, "below_conduction_band_eV": 0.48}]}}}, "formation_energy_from_the_elements_in_mid_gap": {"about": "The guest comes from its element at 0 K, and any atom that it replaces returns to its own, so no compound limits their chemical potentials. The Fermi level is in the middle of HSE06's gap, and each method has its own lowest charge there. The elements have r²SCAN's structures and magnetic orders in each method, but for weak moments and moves worth under 0.05 eV, and any change that r²SCAN found in a larger supercell is added in each. Unless it's noted otherwise, the r²SCAN and rev-vdW-DF2 values are VASP's, shifted by our DFT code's difference from it on single points in r²SCAN. The HSE06 value comes from the same code and supercells as its levels, with no dispersion forces. The rev-vdW-DF2 value comes from single points in VASP on r²SCAN's structures and spins, at each charge within 0.5 eV of the lowest in r²SCAN. HSE06's and rev-vdW-DF2's formation energies haven't been checked against measurements.", "r²SCAN+rVV10": {"program": "VASP, shifted towards our DFT code", "charge": 1, "energy_eV": 2.23}, "HSE06": {"program": "our DFT code", "charge": 1, "energy_eV": 2.21, "by_charge_with_fermi_level_at_valence_band_top_eV": {"+2": 0.9, "+1": 1.5, "0": 2.4}}, "rev-vdW-DF2": {"program": "VASP, shifted towards our DFT code", "charge": 1, "energy_eV": 1.77}, "agreement": {"on_the_sign": "they agree", "spread_eV": 0.46, "spread_as_percent_of_the_mean_size": 22}}, "explaining_quantities": {"about": "These are for the first supercell, and the charges that came out stable, except those whose energy is only an estimate. Each functional relaxes from the last one's structure, and stops once it's predicted to gain under 8 meV more (16 in r²SCAN, after its first step), so distances may be a few hundredths of an Å off its own minimum, or still the last one's. One k-point can split bonds that should be equal, by as much as 6% for a soft centre in a narrow gap, and so a splitting of that size doesn't show a real distortion. A guest's move off its site may be false too. Orbitals are Kohn–Sham ones at the supercell's one k-point, which misses the band edges, and count from that functional's own valence-band top with no correction for the cell's charge, so they aren't transition levels. The nearest atoms needn't all be bonded.", "host_band_edges_on_r²SCAN+rVV10's_structure_with_the_mean_potentials_aligned": {"r²SCAN+rVV10": {"valence_band_top_eV": 0.0, "conduction_band_bottom_eV": 1.06}, "HSE06": {"valence_band_top_eV": -0.24, "conduction_band_bottom_eV": 1.18}}, "host_static_permittivity_in_r²SCAN_principal_values": [12.5, 12.5, 12.5], "r²SCAN+rVV10": {"moments_and_shares": "within VASP's atomic spheres", "nearest_atoms_of_the_replaced_atom_Å": {"P": [2.54, 2.55, 2.55, 2.55]}, "by_charge": {"+2": {"no_atom_moved_in_this_functional": true, "nearest_atoms_Å": {"P": [2.38, 2.38, 2.39, 2.39]}, "guest_off_its_site_Å": 0.0, "largest_move_of_a_host_atom_Å": 0.17, "the_cell's_moment_μB": 0, "highest_filled_orbital": {"eV": -0.18, "percent_on_the_guest": 0}, "lowest_empty_orbital": {"eV": 0.6, "percent_on_the_guest": 22}}, "+1": {"nearest_atoms_Å": {"P": [2.43, 2.44, 2.49, 2.5]}, "guest_off_its_site_Å": 0.05, "largest_move_of_a_host_atom_Å": 0.15, "the_cell's_moment_μB": 1, "moment_on_the_guest_μB": 0.08, "highest_filled_orbital": {"eV": 0.31, "percent_on_the_guest": 21}, "lowest_empty_orbital": {"eV": 0.75, "percent_on_the_guest": 21}}, "0": {"nearest_atoms_Å": {"P": [2.46, 2.47, 2.57, 2.58]}, "largest_move_of_a_host_atom_Å": 0.2, "the_cell's_moment_μB": 0, "highest_filled_orbital": {"eV": 0.52, "percent_on_the_guest": 20}, "lowest_empty_orbital": {"eV": 1.9, "percent_on_the_guest": 21}}}}, "HSE06": {"moments_and_shares": "Hirshfeld's and Voronoi's, in our DFT code", "nearest_atoms_of_the_replaced_atom_Å": {"P": [2.54, 2.55, 2.55, 2.55]}, "by_charge": {"+2": {"nearest_atoms_Å": {"P": [2.38, 2.39, 2.39, 2.39]}, "guest_off_its_site_Å": 0.0, "largest_move_of_a_host_atom_Å": 0.16, "the_cell's_moment_μB": 0, "highest_filled_orbital": {"eV": -0.23, "percent_on_the_guest": 0}, "lowest_empty_orbital": {"eV": 1.16, "percent_on_the_guest": 13}}, "+1": {"no_atom_moved_in_this_functional": true, "nearest_atoms_Å": {"P": [2.43, 2.44, 2.49, 2.5]}, "guest_off_its_site_Å": 0.05, "largest_move_of_a_host_atom_Å": 0.15, "the_cell's_moment_μB": 1, "moment_on_the_guest_μB": 0.11, "highest_filled_orbital": {"eV": 0.46, "percent_on_the_guest": 14}, "lowest_empty_orbital": {"eV": 1.22, "percent_on_the_guest": 13}}, "0": {"no_atom_moved_in_this_functional": true, "nearest_atoms_Å": {"P": [2.46, 2.47, 2.57, 2.58]}, "largest_move_of_a_host_atom_Å": 0.2, "the_cell's_moment_μB": 0, "highest_filled_orbital": {"eV": 0.61, "percent_on_the_guest": 13}, "lowest_empty_orbital": {"eV": 2.35, "percent_on_the_guest": 19}}}}, "DD-RSH-CAM": {"moments_and_shares": "Hirshfeld's and Voronoi's, in our DFT code", "nearest_atoms_of_the_replaced_atom_Å": {"P": [2.54, 2.55, 2.55, 2.55]}, "by_charge": {"+2": {"no_atom_moved_in_this_functional": true, "nearest_atoms_Å": {"P": [2.38, 2.38, 2.39, 2.39]}, "guest_off_its_site_Å": 0.0, "largest_move_of_a_host_atom_Å": 0.17, "the_cell's_moment_μB": 0, "highest_filled_orbital": {"eV": -0.23, "percent_on_the_guest": 0}, "lowest_empty_orbital": {"eV": 1.23, "percent_on_the_guest": 13}}, "+1": {"no_atom_moved_in_this_functional": true, "nearest_atoms_Å": {"P": [2.43, 2.44, 2.49, 2.5]}, "guest_off_its_site_Å": 0.05, "largest_move_of_a_host_atom_Å": 0.15, "the_cell's_moment_μB": 1, "moment_on_the_guest_μB": 0.11, "highest_filled_orbital": {"eV": 0.47, "percent_on_the_guest": 13}, "lowest_empty_orbital": {"eV": 1.32, "percent_on_the_guest": 13}}, "0": {"no_atom_moved_in_this_functional": true, "nearest_atoms_Å": {"P": [2.46, 2.47, 2.57, 2.58]}, "largest_move_of_a_host_atom_Å": 0.2, "the_cell's_moment_μB": 0, "highest_filled_orbital": {"eV": 0.62, "percent_on_the_guest": 13}, "lowest_empty_orbital": {"eV": 2.43, "percent_on_the_guest": 19}}}}}, "structure": {"host": {"relaxed_in": "r²SCAN+rVV10", "relaxed_by": "our DFT code", "cell": {"a": 5.886}, "sites": [["In", "4a", 0, 0, 0], ["P", "4c", 0.25, 0.25, 0.25]], "starting_structure": "a measured one from the Crystallography Open Database"}, "defect_in_r²SCAN+rVV10": {"supercell_vectors_Å": [[-8.829, 0.0, 8.829], [0.0, 8.829, 8.829], [-8.829, 8.829, 0.0]], "the_16_nearest_atoms_from_the_guest_by_charge_Å": {"+2": [["P", 1.38, 1.37, 1.38], ["P", -1.37, 1.37, -1.38], ["P", 1.38, -1.38, -1.37], ["P", -1.37, -1.38, 1.38], ["In", -2.94, 0.05, 2.94], ["In", -0.05, -2.94, -2.95], ["In", 2.94, 2.95, -0.06], ["In", -0.06, 2.95, 2.94], ["In", 2.95, 0.06, -2.95], ["In", -2.95, -2.95, -0.06], ["In", -2.95, 2.95, 0.05], ["In", 2.94, -2.95, 0.06], ["In", 2.95, -0.05, 2.95], ["In", 0.06, 2.95, -2.95], ["In", -2.95, -0.05, -2.95], ["In", 0.06, -2.95, 2.95]], "+1": [["P", -1.39, 1.44, -1.39], ["P", 1.38, 1.46, 1.38], ["P", 1.46, -1.38, -1.49], ["P", -1.49, -1.38, 1.46], ["In", -0.01, -2.9, 2.94], ["In", 2.94, -2.9, 0.0], ["In", 2.92, 0.01, 2.92], ["In", -0.02, -2.9, -2.96], ["In", -2.97, -2.9, -0.02], ["In", -2.94, 0.0, -2.94], ["In", 2.93, 2.99, -0.06], ["In", -0.06, 2.99, 2.93], ["In", -2.95, 2.98, 0.04], ["In", 0.04, 2.98, -2.95], ["In", -2.98, 0.07, 2.96], ["In", 2.96, 0.07, -2.98]], "0": [["P", -1.38, 1.5, -1.38], ["P", 1.35, 1.56, 1.35], ["P", 1.53, -1.3, -1.61], ["P", -1.62, -1.3, 1.52], ["In", -0.09, -2.8, 2.92], ["In", 2.93, -2.8, -0.09], ["In", 2.88, 0.12, 2.88], ["In", 0.02, -2.81, -3.0], ["In", -3.0, -2.81, 0.02], ["In", -2.93, 0.09, -2.93], ["In", -0.07, 3.05, 2.89], ["In", 2.9, 3.05, -0.07], ["In", -2.94, 3.03, 0.02], ["In", 0.01, 3.03, -2.94], ["In", -3.05, 0.15, 2.97], ["In", 2.98, 0.15, -3.04]]}}}, "notes": {"on all the methods": ["Charges from +2 to −4 were calculated, in a supercell of 54 atoms whose images lie 12.5 Å apart. There, at one mean-value k-point, away from Γ, VASP relaxed 71 defect structures with PBEsol, and then, with r²SCAN+rVV10, the best at each charge that the defect held. A relaxation stops, often at its first step in the second functional, once it is predicted to gain under 4 meV more in the first or 8 meV in the second (16 after its first step), and that gain is counted. One that runs out of steps may have up to 50 meV left. The size correction (after Kumagai and Oba) uses a static permittivity of 12.5. Of the structures in PBEsol, 32 began from random distortions, at charges of +2, +1, 0 and −1. Where PBEsol left other forms near the best there, the lowest few were relaxed in r²SCAN+rVV10 too. Last, five in PBEsol began from the best structure of a nearby charge. That stage found no clearly lower state that is counted.", "Only the nearest neighbours are listed, so longer bonds may be left out.", "Every value leaves out spin–orbit coupling, which in r²SCAN+rVV10 narrows the host's gap by 0.03 eV (3%).", "The host was relaxed with its symmetry kept. On a coarser k-mesh that both codes took, VASP's gap with the supercell's PAW files differs from our DFT code's in HSE06 by −0.004 eV (−0.2%), and in DD-RSH-CAM by −0.016 eV (−1.1%).", "DD-RSH-CAM's share of exact exchange comes from the electronic permittivity in r²SCAN, and wasn't made self-consistent. Fitted to the screening in the random-phase approximation on r²SCAN's bands, its inverse range is 1.20 Å⁻¹.", "The search can still miss a lower structure. In 91 settled defects of a random sample, twelve further random starting structures at each charge that they held lowered the least energy at some Fermi level by over 0.1 eV in 11, in r²SCAN's first supercell. The median of those falls was 0.4 eV (17% of the gap), and the largest 1.9 eV. Counting unstable charges too, 27 of 424 states fell by over 0.1 eV. This record's values include no such further random structures.", "To scale any error here, 0.1 eV is 7.1% of this crystal's gap in HSE06. The tests and other runs of ours that the methods' notes cite mostly used earlier builds of the programs."], "on r²SCAN+rVV10": ["Aligned by the mean electrostatic potential, HSE06's valence-band top lies 0.24 eV below r²SCAN+rVV10's, and its conduction-band bottom 0.12 eV above r²SCAN+rVV10's, whose gap is 1.06 eV with the supercell's settings. Unless it is said below, a deep level stays put while those edges move, so its depth changes by that edge's shift.", "With r²SCAN+rVV10, VASP also relaxed the states that are stable or nearly so in a larger supercell, of 128 atoms whose images lie 16.6 Å apart, and corrected them likewise. That changed their energies by −0.10 eV at +2, +0.04 eV at +1 and +0.15 eV at 0. In that cell they and the perfect crystal were last relaxed with four k-points in place of one, which by itself changed their energies by up to 0.04 eV. The results include those changes, while the structures and the relaxation that follows a capture are the first cell's. Any other charge takes the change of the nearest one that was repeated. Counting from the valence-band top, the first cell alone gave (+2/+1) at 0.33 eV; (+1/0) at 0.74 eV. A still larger cell might move (+2/+1) and (+1/0) by up to as much again, either way.", "No negative state was found to be stable in the gap (though the crossing (0/−1) lies only 0.44 eV inside the conduction band).", "At a charge of +2, it has 4 P at 2.38 Å, where In had 4 P at 2.55 Å. At a charge of +1, with one unpaired electron and 77% of the atoms' spin on four P and one As, it has 4 P at 2.43 to 2.50 Å, where In had 4 P at 2.55 Å. At a charge of 0, it has 4 P at 2.46 to 2.58 Å, where In had 4 P at 2.55 Å.", "At a charge of 0 the defect can capture a hole from the valence-band top, which frees 0.85 eV. The atoms then move, by 2.8 amu^½ Å in mass-weighted distance, and give 0.20 eV to phonons, so the emission peaks at 0.65 eV. Of that relaxation, 0.04 eV is the correction for the cell's size, mostly for the ions' polarisation beyond it. The motion and its forces are only those within the cell. By the forces that set off that motion, the phonons' mean energy is 28 meV, and so the Huang–Rhys factor is 6.9. That makes the band 0.18 eV wide at half its height in the cold, and 0.25 eV at 300 K. The two states' parabolas cross 0.54 eV up, which is the classical barrier to capture without light. Any error in HSE06's gap passes into these energies. Stiff modes rule the phonons' mean energy, so the Huang–Rhys factor is a lower bound. In our tests of an earlier version of this method in GaN, emission peaks were 0.15 to 0.9 eV too low, or 4 to 26% of its gap.", "With the Fermi level at the valence-band top, the formation energy is 5.76 eV at a charge of −2, 8.46 eV at −3 and 10.78 eV at −4. By these runs those charges are never stable, and in a larger cell the defect may not keep them.", "The chemical potentials rest on energies at 0 K in r²SCAN+rVV10, by our DFT code, of the elements, the host and any competing phases, each relaxed within its symmetry and searched for lower magnetic states in small cells. Those phases were picked from lists of known and predicted crystals by earlier calculations and learned potentials' estimates, so one may have been missed. Unmeasured cells that seem to be only the host with a little of the guest weren't counted."], "on HSE06": ["Our DFT code then relaxed the perfect cell and seven of the defect's structures in HSE06, on the same lattice but without dispersion forces. The perfect cell's atoms hardly moved. The valence-band top is the perfect cell's highest level, moved by HSE06's step from its k-point to the true top, and the gap of 1.4 eV is HSE06's by our DFT code.", "At each structure's end our DFT code searched for a lower electronic state, with the net spin free. The atoms were held in that search, so it can miss a state that is lower only once they have moved. For the states that count it found none more than 0.03 eV lower.", "With r²SCAN+rVV10, VASP also relaxed the states that are stable or nearly so in a larger supercell, of 128 atoms whose images lie 16.6 Å apart, and corrected them likewise. That changed their energies by −0.10 eV at +2, +0.04 eV at +1 and +0.15 eV at 0. In that cell they and the perfect crystal were last relaxed with four k-points in place of one, which by itself changed their energies by up to 0.04 eV. HSE06 wasn't run in that cell, and its energies at those charges are given the same changes. A still larger cell might move a level by up to as much again, either way. Any other charge takes the change of the nearest one that was repeated.", "As the Fermi level rises through the gap, the defect's charge goes from +2 to +1, then 0. (+2/+1) lies 0.60 eV above the valence-band top and 0.81 eV below the conduction-band bottom. (+1/0) lies 0.90 eV above the valence-band top and 0.51 eV below the conduction-band bottom. No negative state was found to be stable in the gap.", "Counting from the valence-band top, the study from r²SCAN+rVV10's energies, in the same gap, has (+2/+1) at 0.47 eV; (+1/0) at 0.85 eV.", "At a charge of +2, it has 4 P at 2.39 Å, where In had 4 P at 2.55 Å. At a charge of +1, with one unpaired electron and 67% of the atoms' spin on four P and one As, it has 4 P at 2.43 to 2.50 Å, where In had 4 P at 2.55 Å. At a charge of 0, it has 4 P at 2.46 to 2.58 Å, where In had 4 P at 2.55 Å.", "The defect's own relaxation in HSE06 gained 0.00 eV at +2, 0.00 eV at +1, 0.00 eV at 0, 0.00 eV at −1, 0.01 eV at −2, 0.02 eV at −3 and 0.02 eV at −4.", "At a charge of +2 the defect can capture an electron from the conduction-band bottom, which frees 0.81 eV. The atoms then move, by 2.1 amu^½ Å in mass-weighted distance, and give 0.27 eV to phonons, so the emission peaks at 0.54 eV. Of that relaxation, 0.04 eV is the correction for the cell's size, mostly for the ions' polarisation beyond it. The motion and its forces are only those within the cell. By the forces that set off that motion, the phonons' mean energy is 32 meV, and so the Huang–Rhys factor is 8.6. That makes the band 0.22 eV wide at half its height in the cold, and 0.30 eV at 300 K. The two states' parabolas cross 0.26 eV up, which is the classical barrier to capture without light. Any error in HSE06's gap passes into these energies. Stiff modes rule the phonons' mean energy, so the Huang–Rhys factor is a lower bound. This hybrid's light, as it's calculated here, wasn't checked against measurement."], "on DD-RSH-CAM": ["Our DFT code then relaxed the perfect cell and seven of the defect's structures in DD-RSH-CAM, on the same lattice but without dispersion forces. The perfect cell's atoms hardly moved. The valence-band top is the perfect cell's highest level, moved by DD-RSH-CAM's step from its k-point to the true top, and the gap of 1.5 eV is DD-RSH-CAM's by our DFT code. DD-RSH-CAM's share of exact exchange falls from 100% at short range to 10% at long range, which is the inverse of the crystal's electronic permittivity, and is half way between at 0.4 Å.", "At each structure's end our DFT code searched for a lower electronic state, with the net spin free. The atoms were held in that search, so it can miss a state that is lower only once they have moved. For the states that count it found none more than 0.03 eV lower.", "With r²SCAN+rVV10, VASP also relaxed the states that are stable or nearly so in a larger supercell, of 128 atoms whose images lie 16.6 Å apart, and corrected them likewise. That changed their energies by −0.10 eV at +2, +0.04 eV at +1 and +0.15 eV at 0. In that cell they and the perfect crystal were last relaxed with four k-points in place of one, which by itself changed their energies by up to 0.04 eV. DD-RSH-CAM wasn't run in that cell, and its energies at those charges are given the same changes. A still larger cell might move a level by up to as much again, either way. Any other charge takes the change of the nearest one that was repeated.", "As the Fermi level rises through the gap, the defect's charge goes from +2 to +1, then 0. (+2/+1) lies 0.67 eV above the valence-band top and 0.78 eV below the conduction-band bottom. (+1/0) lies 0.97 eV above the valence-band top and 0.48 eV below the conduction-band bottom. No negative state was found to be stable in the gap.", "Counting from the valence-band top, the study from r²SCAN+rVV10's energies, in HSE06's gap of 1.4 eV, has (+2/+1) at 0.47 eV; (+1/0) at 0.85 eV. That puts (+2/+1) 0.95 eV and (+1/0) 0.57 eV below HSE06's conduction-band bottom.", "At a charge of +2, it has 4 P at 2.38 Å, where In had 4 P at 2.55 Å. At a charge of +1, with one unpaired electron and 66% of the atoms' spin on four P and one As, it has 4 P at 2.43 to 2.50 Å, where In had 4 P at 2.55 Å. At a charge of 0, it has 4 P at 2.46 to 2.58 Å, where In had 4 P at 2.55 Å.", "The defect's own relaxation in DD-RSH-CAM gained 0.00 eV at +2, 0.00 eV at +1, 0.00 eV at 0, 0.01 eV at −1, 0.01 eV at −2, 0.02 eV at −3 and 0.02 eV at −4.", "At a charge of +2 the defect can capture an electron from the conduction-band bottom, which frees 0.78 eV. The atoms then move, by 2.0 amu^½ Å in mass-weighted distance, and give 0.23 eV to phonons, so the emission peaks at 0.55 eV. Of that relaxation, 0.04 eV is the correction for the cell's size, mostly for the ions' polarisation beyond it. The motion and its forces are only those within the cell. By the forces that set off that motion, the phonons' mean energy is 31 meV, and so the Huang–Rhys factor is 7.4. That makes the band 0.20 eV wide at half its height in the cold, and 0.27 eV at 300 K. The two states' parabolas cross 0.32 eV up, which is the classical barrier to capture without light. Any error in DD-RSH-CAM's gap passes into these energies. Stiff modes rule the phonons' mean energy, so the Huang–Rhys factor is a lower bound. This hybrid's light, as it's calculated here, wasn't checked against measurement."]}, "run_times": ["HSE06 single point, with a search for lower states, in our DFT code (54 atoms): 141 s on 8 vCPUs (AMD EPYC).", "HSE06 relaxation, with a search for lower states, in our DFT code, 2 runs (54 atoms): 51 to 982 s each on 8 vCPUs (AMD EPYC, Intel Xeon).", "HSE06 band edges of the host in our DFT code (2 atoms): 5 s on 16 vCPUs (AMD EPYC).", "HSE06 relaxation, with a search for lower states, in our DFT code, 7 runs (54 atoms): 11 to 28 s each on one H200.", "DD-RSH-CAM single point, with a search for lower states, in our DFT code (54 atoms): 185 s on 8 vCPUs (AMD EPYC).", "DD-RSH-CAM relaxation, with a search for lower states, in our DFT code, 2 runs (54 atoms): 76 to 976 s each on 8 vCPUs (AMD EPYC, Intel Xeon).", "DD-RSH-CAM band edges of the host in our DFT code (2 atoms): 6 s on 16 vCPUs (AMD EPYC).", "DD-RSH-CAM relaxation, with a search for lower states, in our DFT code, 7 runs (54 atoms): 16 to 30 s each on one H200.", "HSE06 single point, with a search for lower states, in our DFT code (54 atoms): 11 s on one H200.", "DD-RSH-CAM single point, with a search for lower states, in our DFT code (54 atoms): 14 s on one H200.", "HSE06 single point of a reference in our DFT code, 2 runs (1 to 2 atoms): 15 to 28 s each on 8 vCPUs (AMD EPYC).", "r²SCAN+rVV10 single point, with a search for lower states, in our DFT code, 4 runs (54 atoms): 28 to 106 s each on 8 vCPUs (AMD EPYC).", "r²SCAN+rVV10 single point of a reference in our DFT code, 2 runs (1 to 2 atoms): 3 to 8 s each on 8 vCPUs (AMD EPYC, Intel Xeon).", "G₀W₀ of the host in our DFT code (2 atoms): 13 s on 16 vCPUs (AMD EPYC).", "G₀W₀ of a doped supercell in our DFT code, 2 runs (54 atoms): 335 to 338 s each on 16 vCPUs (AMD EPYC)."]}